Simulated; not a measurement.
{"formula": "HoAu3", "space_group": "Pmmn", "property": "Bader charges", "method": {"name": "r²SCAN, with Bader's analysis of the density", "program": "our DFT code", "known_error": "In our tests on ten compounds of lanthanides with 4f in the core, our DFT code's charge on the lanthanide was 0.03 to 0.08 e higher than VASP's, and no other element's differed by more."}, "notes": ["A Bader charge is not an oxidation state: in a salt it's usually smaller, and in an alloy it also counts how the atoms share the space.", "Our own script averages the atoms' charges, and gives any maximum of the density on a bond between two like atoms of a non-metal or metalloid to those atoms.", "Electrons between the atoms, as in an electride, count as an atom's unless the density has a maximum there.", "The values leave out spin–orbit coupling.", "The remaining notes are on the crystal's structure and ground state.", "Ho is calculated as trivalent, with its 4f electrons held in the core, so their moment and levels are left out. Its PAW file is pslibrary's, regenerated with an added f projector that was set by agreement with VASP.", "The ground state's values with spin–orbit coupling are our DFT code's without it, plus the changes that VASP finds in r²SCAN, since our DFT code can't add it with our PAW files that hold 4f electrons in the core."], "caution": "The crystal's structure or ground state is in some doubt; see the notes after the results.", "values": {"mean_charges_e": {"Ho": 1.77, "Au": -0.59}, "mean_basin_volumes_Å3": {"Ho": 14.3, "Au": 21.2}}, "structure": {"origin_choice": 2, "cell": {"a": 4.994, "b": 6.124, "c": 5.097}, "sites": [["Ho", "2a", 0.25, 0.25, 0.1559], ["Au", "2b", 0.25, 0.75, 0.1655], ["Au", "4e", 0.25, -0.0066, 0.6613]], "relaxed_in": "r²SCAN", "starting_structure": "a measured one from the Crystallography Open Database"}, "ground_state": {"method": "r²SCAN", "program": "our DFT code", "energy_above_hull_meV_per_atom": 0, "magnetic_order_without_4f_moments": "none"}, "notes_on_the_results": {"notes": ["The remaining notes are on the crystal's structure and ground state.", "Learned potentials relaxed some other structures of this formula and put them higher, and DFT didn't calculate them, so one may still be lower."]}, "run_times": {"this_property": ["Our DFT code, r²SCAN single point with Bader charges (8 atoms, 588 k-points): 27 s on 4 vCPUs (AMD EPYC)."]}}